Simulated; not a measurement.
{"formula": "YCl3", "space_group": "C2/m", "property": "dielectric response", "method": {"name": "r²SCAN perturbation theory for the field, and r²SCAN+rVV10 finite displacements for the vibrations, at 0 K", "program": "dft", "known_error": "In our tests against measurements, in r²SCAN, electronic permittivities of main-group and closed-shell compounds were typically 4% too high (65 crystals), and static ones under 20 were 4% off (85, mostly measured at room temperature)."}, "notes": ["The indices and the reflectance, at normal incidence, hold well below the gap and above the vibrations, and the polarisability is by Clausius and Mossotti's relation. A single permittivity is a mean over directions, and the single index and the reflectance follow from the mean electronic permittivity. The principal indices are listed lowest first, and the birefringence is their spread.", "Tensors have x along a and y in the plane of a and b, and a Born tensor is that of the atom at its site's listed position, with a row for each direction of the field. An element's sites are numbered in the structure's order.", "The listed frequencies are harmonic, at Γ and transverse, with each degenerate set given once. Stability away from Γ wasn't calculated.", "The remaining notes are on the crystal's structure and ground state.", "A real form can lie above another if it is made at high pressure or temperature. DFT can also misrank two forms, as r²SCAN puts rutile above anatase, and hcp Co above bcc.", "The gap of a halide in r²SCAN+rVV10 is typically 25 to 35% too narrow, by our tests."], "structure": {"cell": {"a": 6.855, "b": 11.826, "c": 6.332, "beta": 110.98}, "sites": [["Y", "4g", 0, 0.1663, 0], ["Cl", "4i", 0.22, 0, 0.2527], ["Cl", "8j", 0.2408, 0.178, 0.755]], "relaxed_in": "r²SCAN+rVV10", "starting_structure": "a measured one from the Crystallography Open Database"}, "values": {"static_permittivity": 5.42, "electronic_permittivity": 2.83, "ionic_permittivity": 2.59, "refractive_index": 1.68, "principal_refractive_indices": [1.628, 1.705, 1.709], "birefringence": 0.081, "reflectance_below_the_gap": 0.065, "electronic_polarisability_Å3_per_formula_unit": 10.8, "static_permittivity_tensor": [[6.16, 0, 0], [0, 6.19, 0], [0, 0, 3.91]], "electronic_permittivity_tensor": [[2.91, 0, -0.01], [0, 2.92, 0], [-0.01, 0, 2.65]], "born_charges_e": [{"site": "Y", "mean": 3.38, "tensor": [[3.75, 0, -0.02], [0, 3.78, 0], [-0.03, 0, 2.62]]}, {"site": "Cl1", "mean": -1.12, "tensor": [[-0.67, 0, -0.25], [0, -1.84, 0], [-0.25, 0, -0.85]]}, {"site": "Cl2", "mean": -1.13, "tensor": [[-1.54, -0.5, 0.14], [-0.49, -0.97, -0.23], [0.14, -0.24, -0.89]]}], "infrared_active_frequencies_cm-1": [64, 105, 110, 208, 210, 234, 234, 264, 273], "permittivity_that_each_adds": [0.16, 0.28, 0.29, 0.25, 0.28, 0.53, 0.54, 0.0, 0.26], "other_optical_frequencies_cm-1": [51, 65, 69, 94, 140, 141, 206, 211, 225, 256, 272, 273], "highest_polar_longitudinal_frequency_cm-1": 311}, "ground_state": {"method": "r²SCAN+rVV10", "program": "dft", "energy_above_hull_meV_per_atom": 29, "magnetic_order": "none"}, "notes_on_the_results": {"notes": ["Light that passes straight through the layers has indices of 1.705 and 1.709, which differ by 0.004.", "For a field straight across the layers the static permittivity is 3.91. Of the 2.59 that the ions add to the mean permittivity, 0.54 comes from the vibration at 234 cm⁻¹ (kinetic energy 66% Cl and 34% Y), 0.53 from that at 234 cm⁻¹ (67% Cl and 33% Y) and 0.29 from that at 110 cm⁻¹ (85% Cl and 15% Y). The lowest vibration that adds 0.1 or more is at 64 cm⁻¹ (92% Cl), and adds 0.16. The polar vibrations' mean frequency, weighted by what each adds and taken over inverse squares, is 145 cm⁻¹.", "The lowest optical vibration's kinetic energy is 62% Y and 38% Cl, and the highest one's 53% Cl and 47% Y.", "The structure's symmetry forbids piezoelectricity.", "The remaining notes are on the crystal's structure and ground state.", "The crystal lies 29 meV per atom above another structure of this formula, one from our own calculations in space group Cmcm."]}, "run_times": {"this_property": ["r²SCAN+rVV10 finite-difference Γ-point phonons with their ground state (8 atoms, 36 k-points): 22 s on 16 vCPUs (AMD EPYC).", "r²SCAN DFPT permittivity and Born charges with their ground state (8 atoms, 36 k-points, further k-points of its own for the field's response): 9 s on 16 vCPUs (AMD EPYC).", "Together these used 8.3 vCPU-minutes."]}}